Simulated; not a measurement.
{"formula": "NiO", "space_group": "Fm-3m", "property": "barrier to an ion's migration", "of": {"ion": "Ni", "charge": 2, "mechanism": "vacancy", "path": "the easiest"}, "method": {"name": "r²SCAN+U (U = 2.4 eV on Ni) in a supercell, on paths from nudged elastic bands in the learned potential PET-OMat", "program": "The DFT code, with UPET 0.3.1 and ASE 3.30 for the paths", "known_error": "For doubly charged ions in magnets we have compared only two barriers with measurements, and r²SCAN+U was within the measured range for Co in CoO, and is 0.2 eV above it for this hop, of Ni in NiO; the higher of those measured barriers is about 1.6 eV."}, "notes": ["Those differ slightly, which adds to the error of any difference between the runs, and can by itself fail a check.", "The barrier is the least energy, above the lowest form of one isolated vacancy, at which the hops that were found join into an endless path. The energy to make the vacancy, its binding to other defects, and zero-point motion are left out.", "The potential's own values and the size corrections come from structures that the learned potential PET-OMat relaxed and DFT didn't. The potential was trained on PBE, and has no notion of charge.", "Each energy has its own size correction, for the strain between the defect and its periodic copies, which the potential finds in a cell of 256 atoms. By a sum over point charges, the charge's interaction with its copies makes the barrier too high by about 0.8 eV divided by the static permittivity, which wasn't calculated.", "Fixed settings of the search for hops, unless a run says otherwise: BFGS relaxes the defect's forms to 0.015 eV/Å or for 150 steps, whichever comes first. A band starts with 5 to 9 images between its ends, and has springs of 1 eV/Å² and the improved tangent. FIRE moves it to 0.3 eV/Å or for 25 steps, and then, with its top image climbing and looser limits for the others, to 0.04 eV/Å or for 80 steps. A band that passes a resting place is split there. A top image that hasn't settled is then moved on its own, by BFGS. A hop is given up if its ends relax to other places, if over 0.12 eV/Å is left on its top image, or if an atom jumps over 2.2 Å between images. In a larger cell BFGS relaxes each form and saddle to 0.01 eV/Å or for 110 steps, with a saddle kept from moving along its band. Any band still running 120 minutes into the search is stopped, and so is any relaxation at 180 minutes.", "Fixed settings of DFT's correction of a hop: it takes up to 10 quasi-Newton steps, which start from the potential's force constants and move no atom over 0.2 Å. They end once the next is predicted to change the energy by under 0.02 eV, or 0.06 after the last that is allowed, and that change is added. A saddle whose first forces reach 0.15 eV/Å (rms) is also tested by a step off it.", "The remaining notes are on the crystal's structure and ground state.", "In our tests on oxides of divalent Mn or Ni, the gap in r²SCAN with a U was mostly too narrow, by up to 1.8 eV.", "r²SCAN+U can choose the wrong magnetic order, or give one to a crystal that really has none."], "caution": "Some of these results are doubtful; see the notes after them.", "structure": {"cell": {"a": 4.183}, "sites": [["Ni", "4a", 0, 0, 0], ["O", "4b", 0.5, 0.5, 0.5]], "relaxed_in": "r²SCAN+U (U = 2.4 eV on Ni)", "starting_structure": "a measured one from the Crystallography Open Database"}, "values": {"barrier_eV": 1.77, "path_crosses_the_crystal": "in all three directions", "hops_calculated_in_DFT": [{"between": "two Ni sites", "length_Å": 2.96, "direction": "along ⟨110⟩", "saddle_above_the_lowest_form_eV": 1.77}], "neighbours_of_the_moving_ion": {"at_the_limiting_saddle": "2 O at 1.81 Å, 2 more O at 2.27 to 2.45 Å and 4 Ni at 2.52 to 2.72 Å", "nearest_other_atom_there": "O at 2.63 Å", "nearest_O_there_had_they_not_moved": "1.49 Å", "nearest_O_when_it_is_on_its_lattice_site": "6 at 2.09 Å"}, "size_correction_in_the_barrier_eV": -0.11, "by_the_learned_potential_alone": {"barrier_eV": 1.64, "energies_along_the_limiting_hop_without_size_correction_eV": [0.0, 0.54, 1.47, 1.75, 1.53, 0.6, 0.0], "limiting_hop_bows_by_Å": 0.0}}, "ground_state": {"method": "r²SCAN+U", "program": "dft", "energy_above_hull_meV_per_atom": 0, "magnetic_order": "antiferromagnetic"}, "notes_on_the_results": {"notes": ["The supercell has 64 atoms and repeats every 8.4 Å, with the crystal's lattice held. The vacancy is made by removing Ni²⁺, against a uniform background charge, so no polaron goes with it.", "The supercell's net moment is 2.0 μB with the vacancy at rest, and 2.0 at the saddle, where the moving Ni has 1.6. Each form and saddle was first relaxed from one pattern of spins. Its electrons were then converged afresh on the relaxed structure, by a repeat that was mostly in another build of the DFT code, and by direct minimisation. Where Ni lay off the lattice's sites, the electrons were also started from each high-spin filling of that ion's 3d orbitals. Those fillings and the repeat were tried on the potential's structure too, if relaxing had moved an atom by over 0.1 Å. Any cell whose spins had changed on the way, with a rise in energy, was also started from its earlier spins. Where any of those runs lay over 0.015 eV lower, the cell was relaxed anew from that state, and the lower result was kept. Such electronic states lowered 1 saddle, by 0.22 eV. For a cell that was relaxed anew, any steps and moves that these notes give are those of its last relaxation alone. In relaxing a saddle anew, the steps went on while its estimated force constants (the potential's, updated by DFT's forces) had a second negative curvature and the next step would move an atom by over 0.1 Å. The 3d orbitals of the ions on the lattice's sites were started from only one filling, and other states of the spins or orbitals could still shift the barrier. Hops that differ only in the spins of their two sites count as one, so another of them may be lower.", "On the potential's vacancy and saddle, r²SCAN+U found forces of 0.11 eV/Å (rms). Relaxing them in r²SCAN+U moved atoms by up to 0.23 Å. That took 1 step for the vacancy and 3 steps for the saddle.", "For such a defect a potential can be much farther from DFT than for a simple ion in a salt. To the potential this lattice is squeezed, with a mean pressure of 5.5 GPa, which can shift its own values. PET-OMat learned the oxides and fluorides of Ni with a Hubbard U. PET-OMat takes no spins as input, and learned mostly from parallel ones.", "In the supercell the potential has 1.75 eV for the saddle that limits its own easiest path, and on the same structures, with no atom moved, a second potential, MACE-MPA-0, has 1.89 eV.", "The search follows a limited number of forms and hops, and can miss a lower path. Of 2 candidate hops, 1 was followed to a saddle.", "The remaining notes are on the crystal's structure and ground state.", "The lowest calculated mixture of competing phases rests on the fitted energy of Ni, with which that metal's compounds are usually off by 0.1 eV for each of its atoms, and seldom by over 0.3. Alloys and other metal-rich compounds of Ni are left out in r²SCAN+U, and one of them might lower the mixture."]}, "run_times": {"this_property": ["The learned potential PET-OMat, relaxations and nudged elastic bands for a vacancy's hops (63 atoms, at least 1 path, minima and saddles relaxed again with 255 atoms): 60 s on 16 vCPUs (AMD EPYC).", "The learned potential PET-OMat, finite-difference Hessian to precondition DFT's steps, 2 runs (63 atoms): 52 to 55 s each on 4 vCPUs (AMD EPYC).", "r²SCAN+U single point, 8 runs (63 atoms, 1 k-point, spin-polarised, charged cell): 2.2 to 5.0 min each on 4 vCPUs (Intel Xeon), summing to 28 min.", "r²SCAN+U single point, 6 runs (63 atoms, 1 k-point, spin-polarised, charged cell): 87 s to 7.6 min each on 16 vCPUs (Intel Xeon), summing to 19 min.", "r²SCAN+U single point, 3 runs (63 atoms, 1 k-point, spin-polarised, charged cell): 39 to 97 s each on 4 vCPUs (Intel Xeon), summing to 3.3 min.", "r²SCAN+U single point, 19 runs (63 atoms, 1 k-point, spin-polarised, charged cell): 13 to 42 s each on 16 vCPUs (Intel Xeon), summing to 8.8 min.", "Together these used 9.8 vCPU-hours."]}}